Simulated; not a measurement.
{"formula": "CuIn5Te8", "space_group": "P-42m", "property": "refractive index and optical absorption", "method": {"name": "r²SCAN+rVV10 by independent particles, moved to HSE06's gap, without excitons, local fields, phonons or spin–orbit coupling", "program": "dft", "known_error": "In our tests on 54 crystals with direct gaps over 1.2 eV, it missed the refractive index measured below the gap by 3% on average, while Abbe numbers were about a quarter too high, and absorption near the edge was often only half the measured."}, "notes": ["If p, d or f levels of Te form a band edge, spin–orbit coupling mixes them, which can shrink the spread between polarisations.", "The onsets share the error of HSE06's gap. In our tests on 80 compounds of Cu or Ag, HSE06 missed the measured gap by 0.35 eV on average, and was usually too narrow.", "The remaining notes are on the crystal's structure and ground state.", "r²SCAN+rVV10 puts Cu's and Ag's filled d levels too high, so such a compound's gap is typically 0.6 to 1.1 eV too narrow, and can close.", "With spin–orbit coupling a gap in r²SCAN+rVV10 is usually too narrow, so it needn't be nearer the real one than the gap without."], "caution": "Some of these results are doubtful; see the notes after them.", "values": {"refractive_index_at_long_wavelengths": 3.08, "electronic_permittivity": 9.49, "refractive_index_at_589_nm": 3.78, "refractive_index_at_589_nm_by_polarisation": {"across c": 3.68, "along c": 3.97}, "birefringence_at_long_wavelengths": 0.086, "birefringence_at_589_nm": 0.294, "abbe_number": null, "onset_of_direct_absorption_at_1_per_μm_eV": 1.15, "onset_above_band_gap_eV": 0.06, "onset_of_direct_absorption_at_10_per_μm_eV": 2.07, "direct_absorption_at_589_nm_per_μm": 14, "efficiency_of_an_ideal_solar_cell_0.5_μm_thick_by_direct_absorption_percent": 29.9}, "structure": {"cell": {"a": 6.21, "c": 12.395}, "sites": [["Cu", "1a", 0, 0, 0], ["In", "1b", 0.5, 0.5, 0.5], ["In", "4m", 0, 0.5, 0.2382], ["Te", "4n", 0.2244, 0.2244, 0.3845], ["Te", "4n", 0.258, 0.258, 0.8984]], "relaxed_in": "r²SCAN+rVV10", "starting_structure": "a guess, made by putting other elements into another crystal's structure, and relaxing or resizing it with learned potentials"}, "ground_state": {"method": "r²SCAN+rVV10", "program": "dft", "energy_above_hull_meV_per_atom": 7, "magnetic_order": "none"}, "notes_on_the_results": {"notes": ["Every transition is moved up by 0.42 eV, which makes the least direct gap 1.09 eV, as in HSE06. That is also its band gap.", "The transition across r²SCAN+rVV10's least direct gap, at Γ, is allowed: its Kane energy 2|p|²/m is 3.42 eV, as a mean over polarisations (5.1 across c and 0.00 along c). That is summed over the 2 transitions within about 0.03 eV of the lowest.", "Some polarisation reaches 1 per μm at 1.12 eV, and at 1.40 eV all of them do, a spread of 0.28 eV. By axis, it is first reached at 1.12 eV across c and 1.40 eV along c.", "Up to 8 eV, the mean ε₂, smoothed by 0.1 eV, has peaks of 8.7 at 3.0 eV and 13 at 4.4 eV.", "Light of 589 nm lies above the direct gap, so the index there is the real part of a complex one, which we haven't tested and which can change fast with the wavelength. The mean index doesn't rise from 656 nm to 486, where it is 3.54 and 3.53, so it has no Abbe number.", "Sunlight (AM1.5G) offers 44.4 mA/cm² above the band gap of 1.09 eV, of which a film 500 nm thick on a mirror, with no reflection at its front, absorbs 40.9. With only the radiative loss of a perfect absorber with that gap, a film's efficiency would be 29.9%.", "Spin–orbit coupling, which is left out, narrows the least direct gap by 0.23 eV, and may move the onsets by as much.", "The remaining notes are on the crystal's structure and ground state.", "The crystal lies 7 meV per atom above another structure of this formula, one from the Materials Project in space group C2."]}, "run_times": {"this_property": ["HSE06 single point with band energies (14 atoms, 75 k-points, bands at 6 k-points): 41 s on 32 vCPUs (AMD EPYC).", "HSE06 single point (14 atoms, 75 k-points): 27 s on 32 vCPUs (AMD EPYC).", "r²SCAN+rVV10 single point with independent-particle optics (14 atoms, 64 k-points, 188 bands, k·p interpolation between the k-points): 3.0 min on 4 vCPUs (AMD EPYC).", "r²SCAN+rVV10 single point with independent-particle optics (14 atoms, 64 k-points, 1 k-point for the optics, 24 empty bands): 79 s on 4 vCPUs (AMD EPYC).", "Together these used 54 vCPU-minutes."]}}